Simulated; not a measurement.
{"material": "amorphous AlBO₃ on 4H-SiC", "family": "amorphous insulators on GaN and silicon carbide", "design": {"channel": "4H-SiC", "host": "Al", "guest": "B", "share": 0.5, "nitrogen": 0}, "what": "one cell of amorphous AlBO₃", "formula": "Al26B26O78", "method": "Quenched from the melt with the learned potential PET-MAD, which also gave the vibrations, and relaxed with its cell in r²SCAN (our DFT code). The gap with vibrations is from one snapshot, so its difference from the gap at rest is noisy. A gap is at Γ. It passes over one filled level for every 20 anions, and up to as many empty ones that are spread over fewer than ten atoms. The optical permittivity is from r²SCAN in VASP.", "check_against_measurements": {"summary": "Barriers for holes were compared with 18 photoemission values from three groups, mostly of simple oxides on GaN. A change of insulator within one group's values was 0.63 eV off, against 1.03 eV for predicting no change, but among the metal oxides alone it was hardly better than predicting no change. Barriers for electrons failed the same check (1.6 eV off, no better than no change), and oxynitrides, the interface's own dipole and the other properties are unchecked.", "properties": {"barrier for holes": {"bar": "missed, with an error in a change of 0.63 eV, where 0.5 was allowed and predicting no change gives 1.03", "least_change_taken_as_resolved": "0.65 eV"}}, "failed": {"barrier for electrons": "an error in a change of 1.63 eV, against a bar of 0.50 and 1.60 for predicting no change"}}, "known_limit": "Against 12 measured cases on GaN and SiC, ten of this method's conduction edges were within about 0.8 eV, as often high as low. MgO's was about 3 eV too low, and that of an oxide of Al and Ti 1.5 eV too high. So a change in the barrier for electrons between insulators was no better than predicting none.", "caveats": ["By our own rule, a cell is partly crystallised if its cations' strongest Bragg peak is over half a perfect crystal's. Glassy ones have 0.15 to 0.4 of it, and some lie between.", "The hybrid's gaps of these glasses can miss those of real films by about 2 eV either way. Silica's is 9.9 eV against a measured 8.9 (Afanas'ev and Stesmans, 2000), and MgO's barriers on GaN are 2.3 eV for holes and 0.1 for electrons, against a measured 1.2 and 2.8 (Supardan and colleagues, 2019)."], "quench_ps": 14.1, "partly_crystallised": false, "density_g_cm3": 2.336, "optical_permittivity_zz": 2.37, "gap_ev": {"r2scan": 5.189, "hse06": 6.335, "dielectric_dependent_pbe0": 8.854, "dielectric_dependent_pbe0_with_vibrations": 8.604}, "cations": {"Al": {"anions_around": 4.423, "median_bond_angstrom": 1.809}, "B": {"anions_around": 3.077, "median_bond_angstrom": 1.377}}, "largest_force_left_ev_angstrom": 0.041, "structure_from_learned_potential": {"lattice_angstrom": [[11.738, 0.0, 0.0], [0.0, 11.738, 0.0], [0.0, 0.0, 11.738]], "sites_fractional": [["B", 0.1902, 0.7235, 0.6112], ["O", 0.866, 0.0204, 0.8021], ["O", 0.7024, 0.8301, 0.4086], ["Al", 0.753, 0.6873, 0.783], ["B", 0.362, 0.1632, 0.5484], ["Al", 0.4915, 0.6159, 0.1722], ["O", 0.4619, 0.3542, 0.3489], ["O", 0.9387, 0.365, 0.9627], ["B", 0.1489, 0.7014, 0.1229], ["O", 0.6662, 0.2103, 0.5227], ["O", 0.3342, 0.0194, 0.8331], ["Al", 0.4374, 0.5205, 0.9214], ["O", 0.4129, 0.3878, 0.9704], ["O", 0.5082, 0.6184, 0.0144], ["B", 0.6759, 0.2939, 0.2439], ["O", 0.4483, 0.684, 0.6721], ["O", 0.0843, 0.7179, 0.5606], ["O", 0.1256, 0.6472, 0.2273], ["Al", 0.7359, 0.0862, 0.4591], ["O", 0.8579, 0.1822, 0.4553], ["O", 0.9524, 0.681, 0.4026], ["O", 0.7047, 0.6095, 0.3576], ["B", 0.4898, 0.6463, 0.5672], ["O", 0.9382, 0.5575, 0.8994], ["O", 0.7135, 0.3371, 0.3432], ["B", 0.1827, 0.9347, 0.3745], ["O", 0.977, 0.0888, 0.5985], ["Al", 0.2292, 0.5371, 0.2554], ["O", 0.8407, 0.5898, 0.5482], ["O", 0.1821, 0.4069, 0.2138], ["Al", 0.7055, 0.8783, 0.9431], ["O", 0.8698, 0.8354, 0.5915], ["Al", 0.8485, 0.9764, 0.1434], ["B", 0.3948, 0.2812, 0.9315], ["B", 0.7583, 0.5339, 0.6057], ["B", 0.9325, 0.4431, 0.8803], ["O", 0.8223, 0.5201, 0.2333], ["B", 0.5519, 0.2263, 0.5372], ["Al", 0.7266, 0.1865, 0.0565], ["O", 0.7494, 0.9982, 0.5903], ["B", 0.6074, 0.6819, 0.9775], ["Al", 0.4401, 0.0988, 0.7635], ["Al", 0.8577, 0.5668, 0.3911], ["O", 0.233, 0.8145, 0.6635], ["B", 0.107, 0.3232, 0.206], ["O", 0.8415, 0.9292, 0.9971], ["O", 0.1269, 0.0123, 0.7909], ["O", 0.1758, 0.99, 0.2665], ["Al", 0.2811, 0.1786, 0.1159], ["O", 0.9098, 0.2851, 0.6073], ["O", 0.38, 0.2243, 0.2109], ["O", 0.7666, 0.2856, 0.1659], ["O", 0.8499, 0.1389, 0.977], ["B", 0.48, 0.8567, 0.2098], ["O", 0.5142, 0.5305, 0.5533], ["Al", 0.8637, 0.3736, 0.261], ["B", 0.417, 0.6088, 0.7523], ["Al", 0.2078, 0.6891, 0.9005], ["B", 0.5907, 0.2797, 0.8639], ["Al", 0.9989, 0.0685, 0.7448], ["Al", 0.2162, 0.0792, 0.9182], ["Al", 0.0997, 0.6981, 0.378], ["O", 0.7062, 0.056, 0.1376], ["O", 0.191, 0.5758, 0.4059], ["O", 0.5672, 0.043, 0.7218], ["Al", 0.239, 0.9142, 0.1447], ["O", 0.5138, 0.3292, 0.5832], ["O", 0.4833, 0.5117, 0.7741], ["O", 0.6608, 0.0643, 0.3347], ["O", 0.8886, 0.4188, 0.4098], ["O", 0.3014, 0.4477, 0.5107], ["B", 0.7863, 0.8813, 0.3502], ["O", 0.9506, 0.063, 0.1926], ["O", 0.8074, 0.8711, 0.239], ["O", 0.4714, 0.1532, 0.4989], ["O", 0.6198, 0.5399, 0.1866], ["Al", 0.7016, 0.9861, 0.7415], ["Al", 0.2381, 0.908, 0.7774], ["B", 0.9834, 0.6299, 0.8168], ["O", 0.6318, 0.3458, 0.7826], ["O", 0.1495, 0.2129, 0.1794], ["O", 0.4716, 0.232, 0.8523], ["O", 0.3507, 0.1558, 0.6603], ["B", 0.4656, 0.2808, 0.2601], ["O", 0.6973, 0.0229, 0.8998], ["O", 0.6395, 0.2512, 0.9617], ["Al", 0.7856, 0.325, 0.4821], ["O", 0.976, 0.2188, 0.786], ["B", 0.927, 0.1779, 0.5509], ["O", 0.0941, 0.6519, 0.8097], ["O", 0.191, 0.6341, 0.0378], ["B", 0.1842, 0.1208, 0.4486], ["O", 0.371, 0.8542, 0.1816], ["O", 0.2369, 0.8299, 0.8999], ["O", 0.3404, 0.6171, 0.8442], ["B", 0.8218, 0.0327, 0.916], ["O", 0.9036, 0.6781, 0.7416], ["B", 0.8259, 0.923, 0.5393], ["O", 0.2717, 0.1899, 0.4797], ["O", 0.9214, 0.4125, 0.7632], ["Al", 0.0705, 0.1073, 0.2574], ["O", 0.8461, 0.9582, 0.4246], ["O", 0.1354, 0.8148, 0.1159], ["Al", 0.9383, 0.707, 0.5746], ["O", 0.3677, 0.567, 0.223], ["O", 0.7148, 0.8342, 0.7952], ["O", 0.0946, 0.1508, 0.9618], ["O", 0.2595, 0.037, 0.0633], ["O", 0.5082, 0.7185, 0.4826], ["O", 0.5731, 0.2599, 0.2087], ["O", 0.7202, 0.4279, 0.5774], ["O", 0.6158, 0.7898, 0.0179], ["O", 0.1768, 0.8222, 0.3778], ["Al", 0.9745, 0.2234, 0.9434], ["Al", 0.4387, 0.4147, 0.4792], ["O", 0.6947, 0.582, 0.6899], ["B", 0.936, 0.3065, 0.7206], ["Al", 0.587, 0.44, 0.6736], ["O", 0.2524, 0.6226, 0.5956], ["Al", 0.6069, 0.727, 0.3757], ["O", 0.5463, 0.9524, 0.2101], ["O", 0.9929, 0.3255, 0.2159], ["O", 0.0902, 0.1599, 0.3952], ["B", 0.7106, 0.554, 0.2512], ["O", 0.5323, 0.7498, 0.243], ["O", 0.6819, 0.6354, 0.905], ["B", 0.6352, 0.0236, 0.2315], ["O", 0.3059, 0.2177, 0.9679], ["B", 0.2465, 0.547, 0.5066], ["O", 0.1987, 0.0036, 0.4663]]}, "structure_after_r2scan": {"lattice_angstrom": [[11.546, -0.029, 0.13], [-0.029, 11.84, -0.415], [0.13, -0.415, 11.616]], "sites_fractional": [["B", 0.1862, 0.7294, 0.6196], ["O", 0.8657, 0.0135, 0.7976], ["O", 0.6974, 0.8364, 0.4009], ["Al", 0.7481, 0.6962, 0.7822], ["B", 0.3597, 0.1621, 0.5576], ["Al", 0.4857, 0.6162, 0.1684], ["O", 0.4629, 0.345, 0.3515], ["O", 0.9206, 0.3796, 0.9508], ["B", 0.1474, 0.6947, 0.1252], ["O", 0.6658, 0.2109, 0.5192], ["O", 0.3292, 0.0282, 0.8432], ["Al", 0.4269, 0.5261, 0.9207], ["O", 0.4009, 0.4001, 0.9754], ["O", 0.5011, 0.6287, 0.0125], ["B", 0.6704, 0.2764, 0.2357], ["O", 0.4541, 0.6837, 0.6757], ["O", 0.0835, 0.7305, 0.5616], ["O", 0.1254, 0.6406, 0.2263], ["Al", 0.7474, 0.0874, 0.4631], ["O", 0.867, 0.1865, 0.465], ["O", 0.9526, 0.6782, 0.4008], ["O", 0.7032, 0.614, 0.3509], ["B", 0.4952, 0.6429, 0.5665], ["O", 0.9294, 0.5647, 0.885], ["O", 0.709, 0.3273, 0.3352], ["B", 0.1829, 0.9344, 0.3747], ["O", 0.9829, 0.075, 0.5923], ["Al", 0.2255, 0.5295, 0.2535], ["O", 0.8412, 0.5872, 0.5423], ["O", 0.1794, 0.3985, 0.2071], ["Al", 0.7001, 0.89, 0.9506], ["O", 0.8597, 0.8349, 0.5881], ["Al", 0.848, 0.9755, 0.1455], ["B", 0.3963, 0.2875, 0.9501], ["B", 0.7633, 0.5298, 0.6036], ["B", 0.9372, 0.4488, 0.8663], ["O", 0.8179, 0.5114, 0.2234], ["B", 0.5502, 0.2262, 0.5352], ["Al", 0.7178, 0.1643, 0.0367], ["O", 0.7499, 0.0029, 0.5916], ["B", 0.5997, 0.6958, 0.9786], ["Al", 0.4391, 0.1023, 0.7721], ["Al", 0.8571, 0.5623, 0.3818], ["O", 0.2299, 0.8162, 0.6852], ["B", 0.1003, 0.3162, 0.1981], ["O", 0.8483, 0.9302, 0.9921], ["O", 0.1163, 0.0163, 0.8139], ["O", 0.1648, 0.9901, 0.2768], ["Al", 0.2758, 0.1638, 0.1387], ["O", 0.9951, 0.2797, 0.5928], ["O", 0.3743, 0.1882, 0.2428], ["O", 0.7584, 0.2692, 0.1524], ["O", 0.8657, 0.1372, 0.9784], ["B", 0.4751, 0.8566, 0.1969], ["O", 0.5218, 0.5281, 0.5501], ["Al", 0.8562, 0.3663, 0.2408], ["B", 0.419, 0.6108, 0.7522], ["Al", 0.2057, 0.6918, 0.9018], ["B", 0.5917, 0.2846, 0.8629], ["Al", 0.9975, 0.0673, 0.738], ["Al", 0.2095, 0.1035, 0.9258], ["Al", 0.1029, 0.7014, 0.3797], ["O", 0.7, 0.0417, 0.1327], ["O", 0.1894, 0.5767, 0.4058], ["O", 0.569, 0.0447, 0.7347], ["Al", 0.244, 0.8905, 0.08], ["O", 0.51, 0.3305, 0.5841], ["O", 0.481, 0.5136, 0.7727], ["O", 0.6728, 0.0614, 0.3358], ["O", 0.8882, 0.4145, 0.3928], ["O", 0.2985, 0.4528, 0.5088], ["B", 0.7879, 0.8802, 0.3446], ["O", 0.9376, 0.0706, 0.2093], ["O", 0.8123, 0.8661, 0.2315], ["O", 0.4677, 0.15, 0.5008], ["O", 0.6157, 0.5425, 0.1764], ["Al", 0.705, 0.9884, 0.7442], ["Al", 0.2322, 0.915, 0.7991], ["B", 0.9778, 0.6395, 0.812], ["O", 0.6302, 0.3506, 0.7831], ["O", 0.1425, 0.2054, 0.2075], ["O", 0.4686, 0.2397, 0.858], ["O", 0.3495, 0.1517, 0.6697], ["B", 0.4621, 0.2576, 0.2712], ["O", 0.7015, 0.0346, 0.9138], ["O", 0.6448, 0.2536, 0.9551], ["Al", 0.7882, 0.3197, 0.4667], ["O", 0.9779, 0.2156, 0.7838], ["B", 0.9776, 0.1712, 0.527], ["O", 0.0898, 0.6681, 0.8116], ["O", 0.196, 0.6307, 0.0331], ["B", 0.1814, 0.1166, 0.4692], ["O", 0.3746, 0.8509, 0.1423], ["O", 0.2407, 0.8366, 0.9243], ["O", 0.3369, 0.6235, 0.8425], ["B", 0.8348, 0.031, 0.9171], ["O", 0.9006, 0.6891, 0.7385], ["B", 0.8274, 0.9249, 0.5386], ["O", 0.2635, 0.1932, 0.498], ["O", 0.965, 0.4115, 0.7514], ["Al", 0.0629, 0.0984, 0.2757], ["O", 0.853, 0.9539, 0.4236], ["O", 0.1279, 0.8064, 0.1222], ["Al", 0.9347, 0.7102, 0.5694], ["O", 0.3649, 0.5598, 0.2198], ["O", 0.706, 0.842, 0.7986], ["O", 0.1112, 0.207, 0.9657], ["O", 0.2324, 0.0359, 0.06], ["O", 0.5067, 0.7124, 0.4827], ["O", 0.5655, 0.2358, 0.2059], ["O", 0.7318, 0.4197, 0.5786], ["O", 0.6049, 0.8052, 0.0221], ["O", 0.1835, 0.8223, 0.3779], ["Al", 0.9732, 0.2432, 0.9434], ["Al", 0.4379, 0.4133, 0.4823], ["O", 0.696, 0.5798, 0.6905], ["B", 0.9801, 0.3015, 0.7075], ["Al", 0.5913, 0.4394, 0.6747], ["O", 0.2472, 0.6285, 0.5999], ["Al", 0.6014, 0.7315, 0.3706], ["O", 0.5365, 0.9535, 0.2224], ["O", 0.9863, 0.325, 0.18], ["O", 0.0732, 0.1534, 0.4282], ["B", 0.7071, 0.5538, 0.2421], ["O", 0.5199, 0.753, 0.2416], ["O", 0.6795, 0.6492, 0.9056], ["B", 0.6325, 0.0199, 0.2347], ["O", 0.327, 0.2143, 0.0033], ["B", 0.2431, 0.5509, 0.5066], ["O", 0.2029, 0.0039, 0.4746]]}, "run_times": ["r²SCAN and HSE06 on the channel's crystal in our DFT code (8 atoms): 8 s on 16 vCPUs (Intel Xeon).", "melt, quench and vibrations of the glass with PET-MAD, 6 runs (130 atoms): 977 to 2,703 s each on 4 vCPUs (AMD EPYC, Intel Xeon).", "r²SCAN relaxation of the glass in our DFT code, 6 runs (130 atoms): 220 to 573 s each on 16 vCPUs (AMD EPYC, Intel Xeon).", "levels of the glass in our DFT code, once with HSE06 and twice with dielectric-dependent PBE0, 6 runs (130 atoms): 246 to 554 s each on 16 vCPUs (AMD EPYC, Intel Xeon).", "melt and quench of the insulator on the channel with PET-MAD, 10 runs (300 atoms): 1,374 to 2,639 s each on 16 vCPUs (AMD EPYC, Intel Xeon).", "r²SCAN relaxation of the stack in our DFT code, 10 runs (396 atoms): 157 to 481 s each on 16 vCPUs (AMD EPYC, Intel Xeon)."]}